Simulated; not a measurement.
{"step": "IrF5* → IrF4* + F*", "face": "Ir(211)", "about": "Part of a network of reactions for the thermal atomic layer deposition of Ir on itself. The slab was cut from the crystal at rev-vdW-DF2's lattice (a = 3.859 Å), and is 8.5 Å thick, with its lowest 50% of atoms held. It has (111) terraces three atoms wide, between (100) steps. In rev-vdW-DF2's tests of this slab with Cl, CO and an adatom, a finer k-mesh than the energies' moved an energy of adsorption by up to 0.008 eV (0.4%), a wider cell (where the site was the same) by 0.009 eV (0.5%), and more held layers by 0.02 eV (1.2%), where the percentages are of those energies' mean size.", "method": "Plane-wave PAW DFT in our DFT code. rev-vdW-DF2 made the structures and vibrations, from starts that learned potentials proposed, and r²SCAN+rVV10, optB88-vdW and RPBE are single points on those structures. optB88-vdW is close kin to rev-vdW-DF2, so their agreement shows little, and RPBE has no dispersion, so it binds large fragments too weakly. A star marks what is adsorbed. Each fragment is alone in its cell on a clean face, where a film that grows is crowded and rough. Energies are electronic, with no zero-point energy unless they say so. The slab is Ir72, with its lowest 36 atoms held, in a cell of 1.09 nm² by 25 Å, with a dipole correction. Its k-mesh is 2×2 shifted for structures and 3×3 shifted for energies, which are extrapolated from a Gaussian smearing of 0.2 eV. Each energy had a search for lower electronic states. rev-vdW-DF2's also tested for a magnet, and the other methods have spin only where it found one. Wavenumbers are with the slab held still, so by the reduced mass the stretch of a bond to one of its atoms is too low, by up to about half where that atom is much the lighter. Reactants and products are each at their lowest found, and apart, from runs that aren't among those timed here. Atoms count as bonded within 1.22 times the sum of their covalent radii plus 0.1 Å, and hollows of different stacking aren't told apart.", "search": "The learned potential PET-MAD began 18 scans and 40 guesses with the bonds half made, and refined the lowest, which it also tried at 24 other places. Another learned potential climbed from 32 copies of the lowest tops. DFT tried 2 of the lowest paths, and a lower one may exist. Moves between sites and conformers are taken to be faster than the step. One calculator jumped between all these structures, which is the likely cause of any warning on its trajectory's energy.", "known_errors": ["Against 15 barriers of small molecules on Ru, Rh, Ir and NiAl, derived from measurements (three are those of functionals that match molecular beams, one of them RPBE), the mean absolute error was 0.41 eV (46% of the mean size) in rev-vdW-DF2, 0.50 (55%) in r²SCAN+rVV10, 0.35 (39%) in optB88-vdW and 0.16 (18%) in RPBE. On average rev-vdW-DF2 put the 7 from the gas 0.56 eV (77%) too low, the 5 splittings on the surface 0.29 eV (31%) too low and the 3 recombinations 0.28 eV (22%) too high. In rev-vdW-DF2, 29 differences between them of over 0.2 eV (0.87 on average) were 58% off, and 86% had the right sign. So rev-vdW-DF2 missed our pass mark (0.2 eV and 25%, with differences under 50% off and 85% right in sign). RPBE met it. Trends between faces are barely tested. No measured case had a halogen, a precursor or a large ligand, or was on Mo or a silicide.", "In all 26 whole reactions that were checked against tabulated enthalpies (of metal halides, carbonyls and RuO₄), all four methods put the way from the gaseous precursor to the film too far uphill, by a mean 1.6 to 1.9 eV a molecule (47% to 57% of the mean size). Their spread doesn't show this error, and how it's shared among the steps is unknown.", "A random 162 steps were searched again on PET-MAD alone, about three times as hard and from another seed. In rev-vdW-DF2 its top was over 0.1 eV lower (about 14% of a typical barrier) in 24, and that much higher in 11. Only 10 of the lower ones were converged saddles that lead to the products, and those were at most 0.5 eV lower.", "As a test of the program alone, VASP made r²SCAN+rVV10 single points on the same structures for 1099 steps of smaller fragments without spin. Its barriers differed from our DFT code's by a mean 0.004 eV (0.6% of their mean size), and by at most 0.03."], "outcome": "The top is a saddle that was converged on DFT's forces, with a negative curvature along its mode. DFT relaxations from its two sides gave the structures before and after it. Those could stop at 0.05 eV/Å, so either may be a shelf and no true minimum.", "top_above_the_reactants_eV": {"rev-vdW-DF2": 0.13, "r²SCAN+rVV10": 0.23, "optB88-vdW": 0.13, "RPBE": 0.16, "range": "0.10 eV, 62% of their mean size (0.10 eV without RPBE)"}, "reaction_energy_eV": {"rev-vdW-DF2": -0.74, "r²SCAN+rVV10": -0.54, "optB88-vdW": -0.77, "RPBE": -1.2, "range": "0.66 eV, 81% of their mean size (0.23 eV without RPBE)", "signs": "agree"}, "rates": {"about": "By transition-state theory, at kT/h over the highest in free energy of the top and the two sides, with no tunnelling, diffusion or count of equivalent paths. Where two fragments meet, a constant is per site, and is to be multiplied by both coverages. The adsorbate's atoms vibrate harmonically on a rigid slab, with imaginary modes and those under 50 cm⁻¹ raised to that, which understates the entropy of what is loosely bound.", "°C": [200, 300, 400], "forward": {"rev-vdW-DF2_zero_point_change_to_the_top_eV": -0.04, "rev-vdW-DF2_prefactor_over_the_top_at_300_°C_per_s": "5.2e+12", "log10_rate_constant_per_s": {"rev-vdW-DF2": [11.6, 11.8, 12.0], "r²SCAN+rVV10": [10.6, 11.0, 11.3], "optB88-vdW": [11.7, 11.9, 12.1], "RPBE": [11.3, 11.6, 11.8], "range": [1.1, 0.9, 0.8], "range_without_RPBE": [1.1, 0.9, 0.8]}}, "backward": {"rev-vdW-DF2_zero_point_change_to_the_top_eV": -0.01, "rev-vdW-DF2_prefactor_over_the_top_at_300_°C_per_s": "9.8e+11", "log10_rate_constant_per_s": {"rev-vdW-DF2": [2.8, 4.4, 5.6], "r²SCAN+rVV10": [3.9, 5.3, 6.3], "optB88-vdW": [2.5, 4.2, 5.4], "RPBE": [-2.5, 0.1, 1.9], "range": [6.4, 5.2, 4.4], "range_without_RPBE": [1.4, 1.1, 0.9]}}}, "in_rev-vdW-DF2": {"apart": {"IrF5*": "Ir to 2 Ir; F to 1 Ir (×3)", "IrF4*": "Ir to 1 Ir; F to 1 Ir (×2)", "F*": "F to 2 Ir"}, "along_the_path": {"before": {"eV_against_the_top_on_the_structures_mesh": -0.13, "parting_Ir1–F4_Å": 2.1, "bonded": "Ir to 2 Ir; F to 1 Ir (×4)"}, "top": {"eV_against_the_top_on_the_structures_mesh": 0.0, "parting_Ir1–F4_Å": 2.46, "bonded": "Ir to 2 Ir; F to 1 Ir (×4)"}, "after": {"eV_against_the_top_on_the_structures_mesh": -0.58, "parting_Ir1–F4_Å": 4.11, "bonded": "Ir to 4 Ir; F to 1 Ir (×4)"}}, "at_the_top": {"bonds_to_the_slab_Å": {"Ir1–Ir(s)": [2.51, 2.69], "F2–Ir(s)": [2.16], "F3–Ir(s)": [2.23], "F4–Ir(s)": [2.02], "F5–Ir(s)": [2.13]}, "own_bonds_Å": {"Ir1–F2": 2.04, "Ir1–F3": 2.0, "Ir1–F5": 2.1, "Ir1–F6": 1.93}, "bader_charge_e": -1.37, "bader_charges_e": {"Ir1": 1.38, "F2": -0.55, "F3": -0.56, "F4": -0.56, "F5": -0.57, "F6": -0.52}, "work_function_eV": {"clean": 5.53, "with_it": 6.62}, "d_band_centre_of_the_bonded_atoms_when_clean_eV": -2.08, "largest_move_of_a_slab_atom_Å": 0.08, "wavenumbers_cm-1": "172i 70 84 103 116 133 144 164 192 214 285 296 336 343 355 412 429 566", "structure_Å": "Ir1 0.00 0.00 1.36; F2 0.01 2.04 1.28; F3 2.00 0.12 1.25; F4 0.92 -2.25 1.74; F5 -2.03 0.38 1.72; F6 0.19 0.15 3.27; Ir(s) 0.24 0.15 -1.32; Ir(s) -1.22 -1.68 -0.05; Ir(s) 0.58 2.73 -0.69; Ir(s) 2.71 0.97 -0.68; Ir(s) 0.92 -3.37 0.07; Ir(s) -3.33 0.10 0.06"}}, "run_times": ["a search for a fragment's poses with the learned potential PET-MAD (78 atoms): 524 s on 16 vCPUs (Intel Xeon).", "a search for a step's saddles with the learned potential PET-MAD (78 atoms): 1,018 s on 16 vCPUs (Intel Xeon).", "rev-vdW-DF2 search for a saddle and its ends in our DFT code, with the learned potential PET-MAD choosing the steps (78 atoms): 1,260 s on 16 vCPUs (Intel Xeon).", "rev-vdW-DF2 relaxation of a slab in our DFT code (72 atoms): 37 s on 16 vCPUs (AMD EPYC).", "rev-vdW-DF2 single point on a slab in our DFT code, with a search for lower electronic states, 3 runs (72 to 78 atoms): 23 to 476 s each on 16 vCPUs (AMD EPYC).", "r²SCAN+rVV10 single point on a slab in our DFT code, with a search for lower electronic states, 2 runs (72 to 78 atoms): 120 to 230 s each on 16 vCPUs (AMD EPYC).", "optB88-vdW single point on a slab in our DFT code, with a search for lower electronic states, 2 runs (72 to 78 atoms): 48 to 81 s each on 16 vCPUs (AMD EPYC, Intel Xeon).", "RPBE single point on a slab in our DFT code, with a search for lower electronic states, 2 runs (72 to 78 atoms): 37 to 45 s each on 16 vCPUs (AMD EPYC).", "searches for saddles and their ends with a learned potential, and not DFT (78 atoms): 20 s on one shared H100.", "rev-vdW-DF2 force constants of an adsorbate by finite differences in our DFT code (78 atoms): 1,846 s on 16 vCPUs (Intel Xeon)."]}